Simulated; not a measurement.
{"what": "The least recoil energy that knocks Cl off a surface, as in sputtering and in the ion step of plasma atomic layer etching", "surface": "bare amorphous InGaZnO₄, then modified (added HCl: 7 in the cell, or 6.0 per nm²)", "kick": "It's given to the Cl atom, along the outward normal.", "series": "Other records change the material, its ending, the modifier, its coverage, the kicked atoms or the angle.", "method": "Born–Oppenheimer molecular dynamics in plane-wave PAW DFT, with r²SCAN in VASP, a cutoff of 400 eV and no dipole correction. It has Γ alone, Gaussian smearing of 0.08 eV, whose free energy it follows, and the PAW files Cl, Ga_d, H, In_d, O and Zn.", "search": "The kicked atoms are given one common velocity, and the rest start still, at 0 K. Velocity Verlet moves them on VASP's forces, with no thermostat and a time step that keeps each move under about 0.1 Å. As bonds stretch, the electrons are solved again from spin-polarised starts, and a lower state is taken. A trial near the threshold then goes back to about where that state became the lower. The energy that it still gains is added to the outward motion of the kicked atoms and their ligands. A trial ends once the leading atom has turned back, or has come clear, with whatever it carries, by 2.5 Å more than the covalent radii's sum and at least 4 Å, or by 0.8 Å less once it's over the whole slab and pulled by under 0.2 eV/Å. One that does neither in 1.6 ps or 700 steps, or that nears the slab's next image, counts as not leaving. One that is clear counts as leaving if it has energy to spare. That is its kinetic energy along the normal, less the binding that remains and the numerical drift of the total energy, of which a hot molecule, or one with atoms that weren't kicked, is charged only its rise's share. The binding comes from the slab and the fragment calculated apart, each neutral and as it stands. Kicks are tried until one that takes it off and one that doesn't lie within 6%. That assumes that a stronger kick never does less, which can fail where the atom runs into others or can take them with it. Where that seemed likely, a weaker kick was tried too.", "limits": "This is one site and one direction, and counts only the first flight. What leaves is taken to be neutral, and the electrons stay in their lowest state that was found. Their total spin is free to change, which a real flight may be too quick for, and would then cost more. There are no vibrations, which would spread the threshold, and no spin–orbit coupling, which would lower it for a heavy open-shell atom. It isn't the ion energy at which sputtering begins, since an ion passes on only part of its energy, and that has to be turned outwards.", "check_against_measurements": "Three thresholds in r²SCAN were checked against electron-beam damage. A threshold's largest part is the energy to free an atom, which was checked by 24 elements' cohesive energies, without zero-point or spin–orbit terms. In r²SCAN those are a mean of 0.36 eV (6%) off, and the differences between elements 0.51 eV (25%), of which 94% have the right sign. The three thresholds meet the marks that were set beforehand, and those differences miss theirs, of 20%. Neither check has a surface of this sort, so it's unchecked.", "slab": "Ga₁₂In₁₂Zn₁₂Cl₇H₁₃O₅₁, over 116 Å². The slab was cut from a glass that the learned potential PET-MAD-S 1.6 quenched from the melt, and that r²SCAN+rVV10 relaxed to zero stress. Its lower part is held, and carries three split water molecules. That potential placed the water, and annealed the slab, and r²SCAN+rVV10 then chose among several forms. Of the surface before its modification: This is one patch of 1.2 nm² of one glass, whose sites differ from each other and from other patches'. The modified layer is the lowest, in r²SCAN+rVV10 in our DFT code, of those that learned potentials proposed after 10,162 trial structures. A plasma leaves a layer that is less ordered, and often thicker. Its lattice is r²SCAN+rVV10's, from our DFT code. Its free atoms were relaxed in r²SCAN in VASP, to a largest force of 0.04 eV/Å.", "threshold_in_r²SCAN": {"eV": 4.98, "between_eV": [4.827, 5.093], "found": "where the spare energy vanishes, by interpolation", "the_Cl_leaves_just_above_it_as": "Cl", "ratio_to_the_frozen_removal_energy": 1.05}, "doubts": ["Some of these results are doubtful; see the notes after them."], "the_kicked_atoms": {"about": "In r²SCAN, before the kick. Bonds are judged by distance, up to 1.25 times the covalent radii's sum, but none is counted between a compound's cations, and only one for an H on a non-metal. Bader's charges scatter by about 0.1 e between like atoms.", "kicked_mass_Da": 35.5, "depth_of_the_Cl_under_the_highest_atom_Å": 0.59, "bonds_to_the_rest_Å": {"Cl–Zn": [2.24]}, "Bader_charges_e": {"the_kicked_Cl": -0.64, "mean_of_the_atoms_that_hold_it": {"Zn": 1.19}}, "the_slab's_gap_on_these_k_points_eV": 2.16}, "frozen_removal_energy": {"about": "The energy to take the kicked atoms far away with every atom frozen, theirs and the slab's, as single points on the r²SCAN structure. The slab and the free atoms are each neutral, and each the lowest that a few starting spins led to. The other methods start from r²SCAN's electronic states, and only rVV10 has long-range dispersion. Nothing relaxes, so it's more than a desorption energy.", "eV": {"r²SCAN": 4.73, "r²SCAN+rVV10": 4.84, "PBEsol": 4.71, "RPBE": 4.15, "HSE06": 4.75}, "the_methods": "agree that it costs energy", "spread_eV": 0.69, "spread_%_of_r²SCAN's": 14.5, "moments_in_r²SCAN_μB": {"free Cl": 1, "the slab that is left": 0.99}}, "trials_in_r²SCAN": [{"kick_eV": 4.827, "outcome": "Cl comes clear, but would fall back", "after_fs": 120, "steps_calculated": 80, "highest_rise_Å": 3.65, "kinetic_energy_along_the_normal_eV": 0.61, "binding_that_remains_eV": 0.75, "spare_eV": -0.18, "gained_by_changes_of_spin_state_eV": 0.03, "drift_of_the_total_energy_%_of_the_kick": 0.8}, {"kick_eV": 5.093, "outcome": "Cl leaves", "after_fs": 108, "steps_calculated": 72, "highest_rise_Å": 3.64, "kinetic_energy_along_the_normal_eV": 0.92, "binding_that_remains_eV": 0.74, "spare_eV": 0.14, "gained_by_changes_of_spin_state_eV": 0.03, "drift_of_the_total_energy_%_of_the_kick": 0.7}, {"kick_eV": 6.928, "outcome": "Cl leaves", "after_fs": 73, "steps_calculated": 49, "highest_rise_Å": 3.54, "kinetic_energy_along_the_normal_eV": 2.92, "binding_that_remains_eV": 0.81, "spare_eV": 2.06, "gained_by_changes_of_spin_state_eV": 0.02, "drift_of_the_total_energy_%_of_the_kick": 0.7}], "the_slowest_flight_that_left": {"about": "In r²SCAN, after the kick of 5.093 eV. The rise, the kinetic energy and the pull are along the normal, for the centre of mass of the kicked atoms with any ligands that hung on them, less any that have broken away. Their moment is that within the PAW spheres, which hold only part of it.", "columns": ["fs", "rise_Å", "kinetic_energy_eV", "the_cell's_potential_energy_eV", "pull_back_eV_per_Å", "moment_μB"], "rows": [[10.3, 0.53, 4.63, 0.45, 1.53, 0.0], [20.8, 1.03, 3.74, 1.24, 1.88, 0.0], [32.8, 1.54, 2.83, 2.06, 1.7, 0.0], [46.3, 2.03, 2.06, 2.73, 1.36, 0.0], [62.8, 2.54, 1.47, 3.25, 0.97, 0.0], [80.8, 3.01, 1.13, 3.53, 0.56, 0.24], [101.8, 3.51, 0.94, 3.65, 0.24, 0.36]], "hardest_pull_eV_per_Å": 1.88, "at_a_rise_of_Å": 1.03, "as_Cl_comes_clear": {"angle_from_the_normal_deg": 26, "kinetic_energy_of_its_sideways_motion_eV": 0.21, "kinetic_energy_of_the_slab_eV": 0.31, "largest_move_of_an_atom_of_the_slab_Å": 1.49}}, "least_energy_of_a_particle_that_could_give_the_kick": {"about": "By the kinematics of one elastic head-on collision, from the r²SCAN threshold. They hold only for one direct hit from behind the atom, as by an electron that has crossed a thin foil, and aren't thresholds for a plasma's ions.", "an_ion_eV": {"He": 13.6, "Ne": 5.38, "Ar": 5.0, "Kr": 5.96, "Xe": 7.43}, "an_electron_keV": 74.9}, "tests_of_the_method": {"The frozen removal energy in r²SCAN on a shifted 2×2 mesh": {"eV": 4.92, "difference_eV": 0.19, "difference_%": 3.9}}, "structure": {"about": "In Å, with atoms counted from 0.", "cell": [[10.829, 0.0, 0.0], [0.318, 10.751, 0.0], [0.0, 0.0, 26.7]], "symbols": ["O", "O", "Zn", "Zn", "O", "In", "In", "O", "O", "O", "Zn", "O", "O", "In", "Ga", "Ga", "O", "O", "O", "O", "O", "Zn", "O", "In", "In", "O", "O", "O", "O", "In", "O", "In", "Zn", "O", "Ga", "Zn", "In", "O", "Zn", "O", "O", "H", "H", "O", "H", "H", "O", "H", "H", "In", "O", "O", "O", "O", "Ga", "O", "O", "Zn", "O", "O", "Ga", "O", "O", "O", "O", "Ga", "Ga", "In", "Zn", "O", "Zn", "In", "In", "Ga", "O", "O", "O", "O", "Ga", "O", "O", "Zn", "O", "Zn", "O", "O", "O", "O", "O", "Ga", "O", "Ga", "Ga", "H", "H", "H", "Cl", "Cl", "Cl", "Cl", "H", "Cl", "H", "H", "Cl", "Cl", "H"], "positions": [[8.868, 9.608, 3.05], [4.489, 2.702, 5.114], [3.717, 7.121, 3.902], [6.086, 3.032, 4.03], [6.423, 4.947, 3.963], [3.377, 4.463, 5.578], [2.622, 1.39, 5.402], [1.716, 3.176, 5.243], [3.888, 10.652, 4.162], [0.259, 7.92, 5.051], [0.766, 6.134, 4.088], [2.601, 5.678, 4.016], [10.501, 5.272, 5.447], [7.698, 0.346, 4.124], [4.83, 9.322, 5.173], [9.493, 8.29, 4.071], [5.386, 7.717, 4.442], [3.435, 8.628, 6.243], [8.09, 4.944, 6.619], [6.345, 10.305, 5.376], [8.415, 7.617, 5.45], [1.709, 9.127, 5.236], [9.246, 10.39, 5.787], [6.727, 6.307, 5.645], [10.23, 7.105, 6.838], [7.258, 2.042, 5.269], [2.184, 5.177, 7.183], [3.678, 0.929, 7.12], [9.913, 2.411, 6.734], [0.573, 3.853, 6.89], [4.987, 5.459, 6.582], [7.68, 9.351, 6.783], [4.381, 7.154, 7.381], [0.994, 0.127, 5.881], [10.218, 0.599, 6.681], [8.079, 2.971, 6.749], [5.629, 1.426, 6.6], [6.286, 7.765, 7.385], [2.419, 8.978, 7.968], [6.467, 2.804, 7.964], [10.09, 6.826, 2.95], [9.985, 6.903, 2.0], [9.552, 5.044, 5.396], [6.706, 1.677, 2.732], [6.159, 1.301, 2.038], [6.772, 5.285, 3.134], [2.513, 8.651, 3.381], [1.832, 8.44, 2.737], [3.297, 10.146, 3.561], [2.274, 5.425, 9.266], [0.557, 8.528, 7.852], [3.274, 7.318, 8.896], [10.392, 5.51, 8.191], [7.174, 5.723, 9.202], [10.294, 9.337, 9.11], [8.762, 8.33, 8.492], [6.627, 0.094, 8.009], [5.652, 4.57, 8.296], [3.06, 10.12, 9.334], [1.524, 2.369, 8.205], [2.915, 1.227, 8.899], [9.982, 0.348, 8.558], [4.226, 4.633, 9.641], [4.428, 1.759, 9.895], [8.967, 3.395, 9.472], [8.672, 4.939, 8.474], [7.108, 7.544, 9.07], [6.51, 1.299, 9.635], [4.11, 8.563, 10.107], [3.209, 8.859, 11.861], [7.141, 1.18, 13.088], [1.684, 2.668, 12.175], [10.748, 2.155, 9.549], [4.776, 3.364, 10.829], [5.476, 9.213, 12.98], [8.258, 8.054, 11.921], [1.592, 1.296, 10.611], [11.945, 6.621, 10.666], [8.401, 3.514, 11.325], [7.356, 10.956, 11.382], [1.064, 4.082, 10.589], [-0.868, 8.924, 12.444], [9.795, 2.187, 11.54], [1.89, 10.189, 11.101], [3.733, 3.267, 12.376], [6.621, 2.97, 10.999], [6.035, 8.529, 10.181], [9.127, 5.247, 11.719], [10.979, 9.249, 10.813], [7.97, 6.385, 12.718], [0.791, 4.315, 13.174], [6.872, 9.224, 11.663], [11.024, 5.385, 11.716], [4.523, 9.049, 12.621], [5.43, 10.047, 13.527], [11.696, 7.574, 10.684], [8.011, 3.187, 13.698], [8.192, 6.491, 14.846], [8.906, -0.229, 13.889], [5.226, 1.138, 14.251], [9.731, 1.506, 12.233], [12.316, 0.772, 13.664], [0.308, 4.318, 14.011], [2.738, 8.104, 12.25], [5.879, 5.884, 12.261], [0.37, 7.306, 13.446], [4.186, 2.75, 13.078]], "held_atoms": [0, 1, 2, 3, 4, 5, 6, 7, 8, 9, 10, 11, 12, 13, 14, 15, 16, 17, 18, 19, 20, 21, 22, 23, 24, 25, 26, 27, 28, 29, 30, 31, 32, 33, 34, 35, 36, 37, 38, 39, 40, 41, 42, 43, 44, 45, 46, 47, 48], "kicked_atoms": [99], "direction_of_the_kick": [0, 0, 1], "moves_of_over_0.2_Å_by_the_end_of_the_trial_at_5.093_eV": {"O 69": [0.13, 0.16, 0.12], "Zn 70": [-0.06, -0.09, 0.27], "O 74": [-0.01, 0.17, 0.21], "O 79": [-0.32, 0.13, 0.25], "H 93": [-0.05, 0.3, 0.13], "H 94": [0.08, -1.47, 0.19], "Cl 96": [-0.35, -0.04, 0.15], "Cl 99": [0.76, -0.3, 3.64], "H 103": [0.13, 0.2, 0.2], "H 106": [-0.18, 1.24, -0.03]}}, "notes_on_the_results": {"doubts": ["At 4.827 eV much binding remained where the trajectory stopped, 0.75 eV (16% of the kick). That usually means that the fragment still shares charge with the slab, which r²SCAN exaggerates. Any further loss to the slab is neglected."]}, "run_times": ["r²SCAN relaxation in VASP (107 atoms): 920 s on 32 vCPUs (Intel Xeon).", "single point in VASP (r²SCAN), 7 runs (106 to 107 atoms): 133 to 700 s each on 32 vCPUs (AMD EPYC).", "single points of a free atom or molecule in VASP, in several spin states (r²SCAN) (1 atoms): 31 s on 16 vCPUs (AMD EPYC).", "a leg of a r²SCAN trajectory in VASP, 6 runs (107 atoms): 2,090 to 4,719 s each on 32 vCPUs (AMD EPYC, Intel Xeon).", "single points in VASP (r²SCAN, r²SCAN+rVV10, PBEsol, RPBE), 2 runs (106 to 107 atoms): 518 to 960 s each on 32 vCPUs (AMD EPYC).", "single points of a free atom or molecule in VASP, in several spin states (r²SCAN, r²SCAN+rVV10, PBEsol, RPBE) (1 atoms): 41 s on 16 vCPUs (AMD EPYC).", "r²SCAN single point in VASP, with Bader's charges by critic2 (107 atoms): 162 s on 32 vCPUs (Intel Xeon).", "single points in VASP (r²SCAN, HSE06), 2 runs (106 to 107 atoms): 874 to 1,470 s each on 32 vCPUs (AMD EPYC).", "single points of a free atom or molecule in VASP, in several spin states (r²SCAN, HSE06) (1 atoms): 42 s on 16 vCPUs (Intel Xeon)."]}